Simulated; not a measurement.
{"material": "amorphous SiO₂/largely crystalline HfO₂ with an oxide layer of 50% Nb and 50% Sc, at 10.9×10¹⁴ cations/cm²", "family": "thinner and thicker dipole layers between amorphous silica and largely crystalline hafnia", "design": {"dopant": "Nb", "codopant": "Sc", "share": 50, "cations": 12}, "added_cations_1e14_per_cm2": {"Nb": 5.44, "Sc": 5.44}, "method": "Learned potentials made this structure. NEP89 quenched the two films, and PET-MAD relaxed them, and then, with every mass set to 25 u, melted the middle of the stack at 5000 K, held it at 3200 K for 4.5 ps, cooled it to 1400 K in 9 ps and then to 100 K, and relaxed it. r²SCAN at 500 eV (PAW, Γ point, dipole correction) then relaxed it for up to 12 steps, towards 0.12 eV/Å. Atoms tagged 0 stayed where the potentials put them, and those tagged 2 moved as one body. The undoped stacks' and crystalline oxides' values were calculated beforehand in the DFT code, with the same PAW files. A threshold shift is the vacuum step of a blank, which is the same stack with a layer of HfO₂, less this stack's. The blank's layer has as many cations as this one. What HSE06 adds to the blank is taken from a blank with eight. No cell was tested for whether bonds still join the silica to the hafnia.", "check_against_measurements": "At this dose the method failed its check. With La, Al and Y, mean shifts from the blank were 0.37 V off, where predicting no shift gives 0.29, though the three came out in the measured order. From the stack with no layer, which wasn't the check's zero, they were 0.20 V off. The measured values were interpolated or scaled from other doses, and the other elements and quantities are unchecked at this one. No measured shift was compared for Nb. Measured with Sc alone, in other stacks: −0.05 V for a whole film of its oxide, with fixed charge taken out (Adachi et al., ECS Transactions 11(4), 157, 2007).", "limits": "There is no silicon channel, gate metal or fixed charge, and the layer was put at the interface by hand. The potentials have no explicit long-range electrostatics. PET-MAD's energies favour large dipoles more than r²SCAN's do, so it probably exaggerates differences between layers. The slab's free faces can set its gap. The melt's height is fixed by an assumed volume for each oxide, which the added thickness mostly repeats.", "note": "This is one small glass. Its step scatters from glass to glass by 0.6 to 1.2 V, depending on the layer, so only the mean of many is a prediction. A state's shares are as the DFT code divides it among the atoms, and another division would give other shares.", "zero_of_the_shifts": "The blank only adds HfO₂ to HfO₂, which should shift nothing, yet its vacuum step lies 0.41 ± 0.05 V from that of the stack with no layer, for an unknown cause. So the zero of these shifts is unsure by about that much, and those from the blank were mostly more negative than the measured ones. This layer's mean shift is negative from the blank and positive from the stack with no layer, so the calculation doesn't show which way it moves a threshold.", "threshold_shift_of_all_cells_V": {"mean": -0.199, "standard_error": 0.065, "cells": 128, "mean_from_the_stack_with_no_layer": 0.211}, "r2SCAN": {"vacuum_step_hafnia_less_silica_eV": -0.522, "slab_gap_eV": 3.07, "highest_filled_state_shares": {"O": 0.94, "Si": 0.0, "Hf": 0.05, "Nb": 0.0, "Sc": 0.0}, "lowest_empty_state_shares": {"O": 0.3, "Si": 0.0, "Hf": 0.02, "Nb": 0.64, "Sc": 0.03}, "threshold_shift_V": -0.508, "largest_force_left_eV_per_angstrom": 0.078, "dopants": {"Nb": {"effective_coordination_number": 4.66, "oxygen_bond_angstrom": 1.926, "share_of_its_oxygens_on_Si": 0.11, "share_of_its_oxygens_on_Hf": 0.64}, "Sc": {"effective_coordination_number": 5.16, "oxygen_bond_angstrom": 2.082, "share_of_its_oxygens_on_Si": 0.46, "share_of_its_oxygens_on_Hf": 0.54}}, "Si_O_Si_bridges": 41, "oxygens_on_one_Si": 14, "O_O_bonds": 0}, "structure_from_the_learned_potentials": {"cell_angstrom": [10.5, 10.5, 31.0], "elements": "O Si O Si O O Si Si O Si O Si O O O O Si O O O O Si Si O O O Si O O O O O Si O O O O Si O O O O Si O O Si Si Si O O O Si O O Si O O O O O O Si Si O O O O O Si Si Si Si O Hf O O Hf O O O Hf Hf O O O Hf O Hf O Hf O O Hf O O O O Hf O O O O O Hf Hf O O Hf Hf O O Hf Hf O Hf O O Hf O O O O O O O O Hf O Hf O Hf O O O O O O Hf O O O Hf Hf Hf O O O Nb Nb Sc Nb Sc Sc Nb O O O O O O Sc O O O O O Sc O O Sc O O O O O Nb O O O Nb", "tags": "001110000111110001010111100110010101011101101011111100110110000000000011112222222112121111212222121111112121222222222121111222211122121211112111111111111111111111111111111111111111", "positions_angstrom": [[10.264, 2.8, 5.612], [2.263, 7.018, 7.156], [5.948, 7.702, 12.18], [6.947, 3.045, 14.415], [4.098, 9.111, 10.073], [3.798, 2.827, 8.401], [10.419, 5.594, 7.652], [8.931, 3.667, 6.12], [3.517, 6.931, 6.153], [6.79, 9.063, 12.276], [4.901, 1.174, 10.289], [3.881, 2.404, 9.991], [8.416, 6.112, 13.761], [2.515, 1.989, 10.692], [2.628, 7.058, 8.737], [5.298, 7.05, 7.977], [6.586, 6.3, 8.569], [8.562, 2.961, 14.367], [7.691, 7.498, 8.634], [8.965, 6.581, 10.961], [1.378, 5.684, 6.973], [9.939, 1.598, 11.461], [5.539, 0.442, 14.475], [9.291, 2.322, 10.136], [0.338, 0.259, 11.032], [4.754, 1.205, 6.46], [3.985, 2.627, 6.797], [9.107, 0.829, 12.658], [0.366, 2.511, 12.4], [5.816, 10.239, 8.43], [1.142, 0.468, 6.242], [5.076, 10.069, 15.751], [9.658, 3.0, 8.682], [3.536, 3.386, 13.319], [2.437, 2.69, 6.248], [5.235, 5.354, 12.584], [10.167, 6.987, 8.428], [8.967, 7.015, 12.562], [0.677, 5.906, 18.789], [4.128, 0.811, 13.726], [7.506, 3.908, 5.334], [1.629, 8.469, 10.711], [5.322, 10.177, 9.952], [3.308, 9.922, 7.552], [5.422, 7.013, 16.343], [5.055, 7.336, 6.39], [0.55, 9.5, 10.06], [9.06, 7.434, 9.539], [6.173, 5.966, 10.118], [6.604, 9.796, 10.856], [9.553, 8.89, 10.008], [5.28, 6.446, 11.414], [1.452, 8.335, 6.648], [1.031, 9.946, 8.648], [3.04, 7.873, 10.094], [4.56, 3.606, 10.862], [5.306, 8.948, 6.166], [3.739, 6.772, 11.028], [8.335, 8.56, 12.516], [5.923, 6.235, 5.524], [10.247, 4.506, 8.834], [1.723, 9.815, 7.227], [6.281, 4.722, 6.095], [6.855, 5.044, 7.585], [4.933, 3.802, 6.167], [8.547, 2.899, 7.503], [9.44, 5.187, 6.43], [0.447, 2.175, 8.097], [0.943, 2.064, 6.527], [4.836, 10.209, 7.124], [4.893, 3.792, 12.438], [2.267, 5.782, 19.021], [3.325, 6.07, 17.819], [7.1, 4.187, 19.962], [0.605, 6.436, 25.602], [0.6, 8.877, 25.664], [9.355, 2.49, 25.241], [2.351, 6.485, 23.644], [4.101, 6.434, 25.601], [2.352, 1.237, 23.66], [2.351, 7.731, 25.233], [9.983, 1.65, 14.508], [9.379, 5.296, 16.244], [9.351, 9.21, 23.851], [5.795, 5.809, 20.297], [5.854, 2.489, 25.241], [4.25, 0.922, 18.092], [3.728, 2.811, 18.69], [0.426, 7.825, 21.609], [2.348, 0.978, 21.21], [5.849, 6.489, 23.643], [2.147, 0.408, 16.433], [0.604, 5.072, 24.126], [2.352, 3.955, 23.844], [7.603, 8.878, 25.666], [0.602, 3.634, 25.66], [6.458, 2.956, 21.284], [9.352, 7.733, 25.234], [3.037, 3.322, 16.706], [0.515, 9.494, 17.894], [7.664, 0.225, 21.9], [2.324, 4.192, 19.491], [4.334, 7.826, 22.0], [9.431, 6.592, 21.576], [4.102, 10.324, 24.142], [0.59, 0.025, 22.034], [9.355, 6.485, 23.647], [5.702, 1.174, 21.453], [7.603, 10.325, 24.144], [5.854, 3.96, 23.846], [7.604, 1.192, 25.619], [2.353, 2.487, 25.242], [0.602, 10.324, 24.142], [9.356, 3.955, 23.842], [7.606, 5.072, 24.123], [0.606, 1.19, 25.618], [4.1, 8.876, 25.662], [0.262, 4.036, 20.197], [4.104, 1.19, 25.617], [7.828, 8.111, 21.242], [4.059, 0.091, 22.108], [3.572, 8.824, 17.594], [6.197, 0.174, 19.732], [5.853, 9.214, 23.854], [7.606, 3.634, 25.656], [5.853, 1.241, 23.66], [5.852, 7.732, 25.233], [1.527, 10.439, 13.369], [9.529, 1.231, 21.558], [5.259, 4.035, 18.728], [4.102, 5.071, 24.125], [2.351, 9.21, 23.851], [7.584, 5.524, 22.077], [9.353, 1.236, 23.661], [8.983, 5.401, 19.902], [7.6, 6.437, 25.597], [7.31, 5.806, 17.819], [2.4, 8.1, 21.524], [0.307, 5.116, 21.92], [6.47, 4.329, 15.231], [4.102, 3.633, 25.658], [5.4, 9.877, 17.776], [9.304, 9.527, 16.838], [6.094, 7.103, 21.684], [9.475, 1.273, 16.603], [9.032, 7.693, 16.099], [6.102, 8.273, 19.09], [10.415, 6.358, 15.09], [7.693, 9.367, 19.746], [10.296, 9.542, 13.051], [2.547, 3.819, 15.035], [9.271, 6.352, 18.067], [5.448, 6.248, 18.36], [9.063, 1.993, 18.334], [7.493, 10.053, 17.591], [9.78, 10.082, 14.863], [6.422, 1.646, 15.072], [1.294, 7.13, 15.989], [7.524, 2.906, 18.317], [9.107, 0.408, 19.625], [2.903, 10.135, 14.828], [0.971, 4.852, 14.64], [1.952, 1.355, 19.141], [3.991, 2.121, 20.63], [8.902, 8.269, 18.775], [8.987, 2.892, 20.474], [2.266, 1.719, 12.627], [2.745, 6.697, 20.235], [6.435, 10.014, 13.492], [7.328, 5.958, 15.751], [6.205, 2.996, 12.936], [10.381, 3.229, 18.312], [10.446, 7.431, 13.202], [1.432, 2.279, 14.656], [0.818, 2.417, 21.306], [3.542, 7.107, 16.02], [3.328, 8.238, 14.617], [2.463, 9.624, 20.222], [3.476, 5.529, 15.06], [2.204, 10.232, 18.133]]}, "structure_after_r2SCAN": {"cell_angstrom": [10.5, 10.5, 31.0], "elements": "O Si O Si O O Si Si O Si O Si O O O O Si O O O O Si Si O O O Si O O O O O Si O O O O Si O O O O Si O O Si Si Si O O O Si O O Si O O O O O O Si Si O O O O O Si Si Si Si O Hf O O Hf O O O Hf Hf O O O Hf O Hf O Hf O O Hf O O O O Hf O O O O O Hf Hf O O Hf Hf O O Hf Hf O Hf O O Hf O O O O O O O O Hf O Hf O Hf O O O O O O Hf O O O Hf Hf Hf O O O Nb Nb Sc Nb Sc Sc Nb O O O O O O Sc O O O O O Sc O O Sc O O O O O Nb O O O Nb", "tags": "001110000111110001010111100110010101011101101011111100110110000000000011112222222112121111212222121111112121222222222121111222211122121211112111111111111111111111111111111111111111", "positions_angstrom": [[10.264, 2.8, 5.612], [2.263, 7.018, 7.156], [5.851, 7.774, 12.125], [6.924, 3.071, 14.356], [4.115, 9.039, 10.042], [3.798, 2.827, 8.401], [10.419, 5.594, 7.652], [8.931, 3.667, 6.12], [3.517, 6.931, 6.153], [6.688, 9.135, 12.263], [4.659, 1.111, 10.275], [3.814, 2.462, 9.986], [8.254, 6.206, 13.687], [2.401, 2.238, 10.66], [2.628, 7.058, 8.737], [5.298, 7.05, 7.977], [6.586, 6.3, 8.569], [8.53, 2.943, 14.315], [7.691, 7.498, 8.634], [8.9, 6.596, 10.92], [1.378, 5.684, 6.973], [9.878, 1.616, 11.428], [5.376, 0.546, 14.388], [9.228, 2.304, 10.09], [0.344, 0.308, 11.005], [4.754, 1.205, 6.46], [3.985, 2.627, 6.797], [9.037, 0.836, 12.594], [0.251, 2.594, 12.334], [5.816, 10.239, 8.43], [1.142, 0.468, 6.242], [4.803, 10.256, 15.675], [9.658, 3.0, 8.682], [3.518, 3.522, 13.22], [2.437, 2.69, 6.248], [5.286, 5.383, 12.556], [10.167, 6.987, 8.428], [8.849, 7.078, 12.493], [0.387, 6.163, 18.604], [3.984, 0.929, 13.608], [7.506, 3.908, 5.334], [1.632, 8.492, 10.719], [5.253, 10.187, 9.934], [3.308, 9.922, 7.552], [5.13, 7.218, 16.17], [5.055, 7.336, 6.39], [0.553, 9.525, 10.07], [9.059, 7.455, 9.523], [6.157, 5.983, 10.109], [6.532, 9.914, 10.87], [9.562, 8.903, 10.011], [5.254, 6.47, 11.391], [1.452, 8.335, 6.648], [1.031, 9.946, 8.648], [3.019, 7.849, 10.105], [4.631, 3.606, 10.805], [5.306, 8.948, 6.166], [3.693, 6.724, 11.03], [8.228, 8.622, 12.454], [5.923, 6.235, 5.524], [10.247, 4.506, 8.834], [1.723, 9.815, 7.227], [6.281, 4.722, 6.095], [6.855, 5.044, 7.585], [4.933, 3.802, 6.167], [8.547, 2.899, 7.503], [9.44, 5.187, 6.43], [0.447, 2.175, 8.097], [0.943, 2.064, 6.527], [4.836, 10.209, 7.124], [4.917, 3.83, 12.382], [1.974, 6.032, 18.819], [3.022, 6.313, 17.609], [6.827, 4.45, 19.7], [0.274, 6.732, 25.328], [0.269, 9.174, 25.389], [9.024, 2.786, 24.967], [2.02, 6.781, 23.369], [3.77, 6.731, 25.326], [2.021, 1.534, 23.385], [2.02, 8.027, 24.958], [9.996, 1.652, 14.47], [9.12, 5.432, 16.149], [9.021, 9.506, 23.576], [5.398, 5.954, 20.096], [5.523, 2.786, 24.967], [3.867, 1.098, 17.928], [3.432, 3.035, 18.495], [0.109, 8.107, 21.398], [2.028, 1.259, 21.011], [5.518, 6.785, 23.368], [1.596, 0.67, 16.315], [0.273, 5.368, 23.851], [2.021, 4.252, 23.57], [7.272, 9.174, 25.391], [0.272, 3.93, 25.386], [6.211, 3.183, 21.003], [9.021, 8.03, 24.96], [2.869, 3.607, 16.533], [0.206, 9.575, 17.818], [7.35, 0.481, 21.618], [2.043, 4.442, 19.271], [4.011, 8.097, 21.795], [9.106, 6.893, 21.319], [3.771, 10.62, 23.867], [0.257, 0.299, 21.766], [9.024, 6.782, 23.372], [5.374, 1.459, 21.223], [7.273, 10.622, 23.87], [5.523, 4.256, 23.572], [7.273, 1.488, 25.344], [2.022, 2.784, 24.967], [0.271, 10.62, 23.868], [9.025, 4.252, 23.568], [7.275, 5.368, 23.849], [0.275, 1.487, 25.344], [3.77, 9.172, 25.388], [-0.024, 4.311, 19.979], [3.773, 1.486, 25.343], [7.504, 8.409, 21.118], [3.735, 0.356, 21.847], [3.18, 9.07, 17.34], [5.846, 0.42, 19.528], [5.523, 9.51, 23.58], [7.275, 3.931, 25.382], [5.522, 1.538, 23.385], [5.521, 8.028, 24.958], [1.26, 10.717, 13.464], [9.228, 1.515, 21.313], [4.976, 4.233, 18.473], [3.771, 5.368, 23.85], [2.02, 9.507, 23.576], [7.259, 5.807, 21.792], [9.022, 1.533, 23.386], [8.696, 5.632, 19.686], [7.27, 6.734, 25.322], [7.0, 6.009, 17.682], [2.087, 8.342, 21.333], [-0.005, 5.416, 21.673], [6.41, 4.379, 15.122], [3.771, 3.929, 25.383], [5.053, 10.037, 17.709], [8.991, 9.67, 16.771], [5.743, 7.365, 21.357], [9.25, 1.355, 16.505], [8.746, 7.822, 16.032], [5.711, 8.458, 19.088], [10.191, 6.425, 14.99], [7.382, 9.659, 19.633], [10.178, 9.59, 13.049], [2.441, 4.065, 14.849], [8.98, 6.595, 17.895], [5.104, 6.407, 18.168], [8.822, 2.28, 18.129], [7.12, 10.145, 17.464], [9.582, 10.108, 14.817], [6.3, 1.709, 15.005], [1.051, 7.259, 15.872], [7.279, 3.177, 18.037], [8.794, 0.649, 19.4], [2.721, 10.421, 14.91], [0.777, 4.989, 14.494], [1.59, 1.612, 18.97], [3.674, 2.42, 20.442], [8.563, 8.475, 18.707], [8.716, 3.145, 20.19], [2.175, 1.878, 12.585], [2.443, 6.951, 20.029], [6.281, 10.022, 13.512], [7.06, 6.108, 15.627], [6.213, 3.006, 12.86], [10.132, 3.516, 18.064], [10.32, 7.487, 13.12], [1.399, 2.502, 14.524], [0.503, 2.708, 21.116], [3.236, 7.362, 15.824], [2.965, 8.53, 14.463], [2.149, 9.882, 20.024], [3.252, 5.817, 14.794], [1.834, 10.448, 18.013]]}, "run_times": ["melt and quench of 2 cells with the learned potential PET-MAD, 64 runs (180 atoms): 2,268 to 5,567 s each on 4 vCPUs (AMD EPYC, Intel Xeon).", "r²SCAN relaxation, 128 runs (180 atoms): 93 to 1,139 s each on 16 vCPUs (AMD EPYC, Intel Xeon).", "HSE06 single point, 4 runs (180 atoms): 490 to 1,133 s each on 16 vCPUs (AMD EPYC, Intel Xeon)."]}